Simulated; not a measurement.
{"formula": "CuInSe2", "space_group": "I-42d", "property": "sound speeds, the Debye temperature, and rough estimates of the thermal conductivity", "method": {"name": "Christoffel's equation for sound, starting from the crystal as relaxed in r²SCAN+D3", "program": "dft", "run_in": "r²SCAN+D3", "by_quantity": ["Debye temperature, longitudinal speed of sound, transverse speed of sound: r²SCAN+D3, from the elastic constants"], "in_general": "The elastic constants, from strained cells in the ground state's own method, give the speeds and the Debye temperature. Cahill's model gives the conductivity of a glass, and Slack's formula a rough one for the crystal, with no scattering calculated and the anharmonicity guessed from Poisson's ratio. In our test on 51 measured crystals, with r²SCAN's elastic constants, Slack's was typically off by a factor of 2.6, either way. The ground state's own program gives the stresses. Our own scripts fit the elastic constants to them, and apply the published formulas."}, "values": {"longitudinal_sound_speed_of_a_polycrystal_in_km/s": 4.06, "shear_sound_speed_of_a_polycrystal_in_km/s": 2.01, "Debye_mean_of_the_sound_speeds_in_km/s": 2.23, "highest_sound_speed_in_any_direction_in_km/s": 4.34, "lowest_sound_speed_in_any_direction_in_km/s": 1.53, "acoustic_impedance_of_a_polycrystal_in_MRayl": 23.5, "Debye_temperature_from_the_elastic_constants_in_K": 229, "least_lattice_thermal_conductivity_at_300_K_by_Cahill's_model_in_W/(m_K)": 0.51, "lattice_thermal_conductivity_at_300_K_by_Slack's_formula_in_W/(m_K)": null}, "structure": {"cell": {"a": 5.771, "c": 11.609}, "sites": [["Cu", "4a", 0, 0, 0], ["In", "4b", 0, 0, 0.5], ["Se", "8d", 0.2198, 0.25, 0.125]], "relaxed_in": "r²SCAN+D3", "starting_structure": "a measured one from the Crystallography Open Database"}, "notes_on_the_results": {"notes": ["Sound, from the elastic constants by the DFT code's r²SCAN+D3: in a polycrystal 4.06 km/s lengthwise and 2.01 in shear, from a bulk modulus of 64.3 GPa, a shear modulus of 23.3 GPa and a density of 5.78 g/cm³. Its acoustic impedance is 23.5 MRayl.", "The three waves' speeds in km/s are 3.77, 2.41 and 2.39 along a; 3.79, 2.41 and 2.41 along c. Over all directions they range from 1.53 to 4.34.", "Debye temperature: 229 K, from a mean speed of 2.23 km/s, which is over the single crystal's directions and weights the slowest waves most.", "Cahill's model gives 0.51 W/(m K) at 300 K for the conductivity that its lattice would have as a glass, which is roughly the least that it could have.", "In r²SCAN+D3 it is a metal, whose electrons carry and scatter heat, so Slack's estimate is left out."]}, "run_times": {"this_calculation": ["r²SCAN+D3 relaxation in a fixed cell for the elastic constants, 4 runs (8 atoms, 12×12×12 k-mesh): from 1.9 min (5 steps) to 5.2 min (6 steps) on 16 vCPUs, summing to 13 min."]}}